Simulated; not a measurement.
{"material": "amorphous Hf₀.₈Al₀.₂O₁.₉ on Si₃Ge", "family": "amorphous insulators on silicon, germanium and other cubic channels", "design": {"channel": "Si3Ge", "host": "Hf", "guest": "Al", "share": 0.2, "nitrogen": 0}, "what": "one periodic stack of amorphous Hf₀.₈Al₀.₂O₁.₉ and Si₃Ge(001), with two interfaces", "formula": "Al8Hf32Ge24O92Si64", "method": "A stack is periodic, with two abrupt interfaces on Si₃Ge(001), and has no native oxide, interlayer, hydrogen or fixed charge. The insulator has just enough extra anions to take the electrons of the faces' cut bonds. The channel is an unstrained, ordered cell of eight atoms, and not a random alloy. The insulator was melted and quenched between the faces by the learned potential PET-MAD, with every mass set to 25 u, under restraints that keep the channel whole, its back bonds free of anions, the anions apart and the film unpolarised. Then r²SCAN relaxed it for up to about eight steps at one k-point, with the channel's inner planes held, and lined up the two sides by the potentials at their atoms. The insulator's edges are medians over 6 cells of the glass alone, which PET-MAD quenched and r²SCAN relaxed. They are from PBE0 with 1/ε∞ of exact exchange, in one snapshot of PET-MAD's zero-point and 300 K vibrations. The channel's edges are HSE06's at r²SCAN's lattice, with the valence edge raised as spin–orbit coupling raises r²SCAN's. The code is our DFT code, but for the channel's lattice and spin–orbit shift and the glass's ε∞, which are VASP's.", "check_against_measurements": {"summary": "This method failed its check, against internal photoemission from one group on 12 channels and photoemission from seven groups on silicon. Between channels, a change in the insulator's conduction edge over the channel's valence edge was 0.68 eV off (root mean square), where 0.5 was allowed and predicting no change gives 0.70. A change of insulator was 0.69 eV off for electrons, against 0.64, and 0.87 for holes, against 0.92. Without silica, both were about twice as far off as predicting no change. Against internal photoemission, the conduction edges of insulators other than silica lay 0.5 eV too low on silicon, on average, and 0.5 eV too high on germanium. Barriers for holes were 0.7 eV too high on average, and Al₂O₃'s and HfO₂'s on silicon 0.9 to 2.3 eV too high. Nine of the alloy channels weren't compared, SiGe among them. The channel's gap, which the barrier for electrons subtracts, is unchecked, as are the density, the permittivity and the bonds.", "properties": {}}, "caveats": ["The potential feels no long-range field, and it sets where the ions near the interface end up, and so the interface's dipole. Melting eight pairs again in r²SCAN moved their mean barriers by up to 0.7 eV, and the standard errors leave that out.", "A stack has a gap if r²SCAN gives it over 0.3 eV at its one k-point. The others are averaged in, and the mean is unsound if they are the majority.", "By our own rule, a cell is partly crystallised if its cations' strongest Bragg peak is over half a perfect crystal's. Glassy ones have 0.15 to 0.4 of it, and some lie between.", "The hybrid's gaps of these glasses can miss those of real films by about 2 eV either way. Silica's is 9.9 eV against a measured 8.9 (Afanas'ev and Stesmans, 2000)."], "against_photoemission": "This very pair wasn't compared. In the check's HfO₂ on Si, the insulator's conduction edge over the channel's valence edge is 0.65 eV below the median of 3 series of measurements (whose values span 0.1 eV), and the barrier for holes is 1.12 eV above the median of 6 series of measurements (whose values span 0.6 eV). In the check's Hf₀.₉Si₀.₁O₂ on Si, the insulator's conduction edge over the channel's valence edge is 0.25 eV below one group's measured value, and the barrier for holes is 0.63 eV above one group's measured value. This design may miss by another amount.", "this_stack": {"electron_barrier_ev": 1.673, "hole_barrier_ev": 3.801, "r2scan_gap_at_one_k_point_ev": 0.952}, "mean_of_all_stacks": {"electron_barrier_ev": 1.538, "hole_barrier_ev": 3.936, "percent_with_a_gap": 100.0}, "partly_crystallised": false, "strongest_bragg_peak_of_the_cations": 0.217, "mean_atom_of_the_channel_faces": {"bonds_to_insulator_anions": 2.062, "bonds_to_insulator_cations": 0.0, "bonds_along_the_face": 0.0, "share_with_under_four_bonds": 0.0}, "largest_force_left_ev_angstrom": 0.101, "quench_ps": 13.8, "structure_from_learned_potential": {"lattice_angstrom": [[10.99, 0.0, 0.0], [0.0, 10.99, 0.0], [0.0, 0.0, 30.267]], "sites_fractional": [["Si", 0.9713, 0.9867, 0.4596], ["Si", 0.2814, 0.2689, 0.4537], ["Si", 0.0179, 0.5143, 0.4547], ["Si", 0.227, 0.7148, 0.4595], ["Si", 0.5084, 0.0322, 0.4689], ["Si", 0.7044, 0.2498, 0.4643], ["Si", 0.4672, 0.4929, 0.4487], ["Si", 0.7708, 0.7788, 0.4546], ["Ge", 0.124, 0.3687, 0.4107], ["Si", 0.3825, 0.1234, 0.4116], ["Ge", 0.1214, 0.874, 0.4164], ["Si", 0.3619, 0.6305, 0.4052], ["Ge", 0.6168, 0.3787, 0.4094], ["Si", 0.8645, 0.1375, 0.4174], ["Ge", 0.6139, 0.8839, 0.416], ["Si", 0.878, 0.6304, 0.4112], ["Si", 0.994, 0.2464, 0.3661], ["Ge", 0.25, 0.9982, 0.3668], ["Si", 0.002, 0.7519, 0.3647], ["Ge", 0.2451, 0.4962, 0.3615], ["Si", 0.499, 0.2476, 0.3632], ["Ge", 0.7473, 0.0054, 0.367], ["Si", 0.4992, 0.7539, 0.3652], ["Ge", 0.7524, 0.503, 0.3648], ["Si", 0.1236, 0.1264, 0.3177], ["Si", 0.3764, 0.3736, 0.3177], ["Si", 0.1236, 0.6264, 0.3177], ["Si", 0.3764, 0.8736, 0.3177], ["Si", 0.6236, 0.1264, 0.3177], ["Si", 0.8764, 0.3736, 0.3177], ["Si", 0.6236, 0.6264, 0.3177], ["Si", 0.8764, 0.8736, 0.3177], ["Si", 0.9986, 0.0014, 0.2733], ["Si", 0.2514, 0.2486, 0.2733], ["Si", 0.9986, 0.5014, 0.2733], ["Si", 0.2514, 0.7486, 0.2733], ["Si", 0.4986, 0.0014, 0.2733], ["Si", 0.7514, 0.2486, 0.2733], ["Si", 0.4986, 0.5014, 0.2733], ["Si", 0.7514, 0.7486, 0.2733], ["Ge", 0.1236, 0.3736, 0.2279], ["Si", 0.3764, 0.1264, 0.2279], ["Ge", 0.1236, 0.8736, 0.2279], ["Si", 0.3764, 0.6264, 0.2279], ["Ge", 0.6236, 0.3736, 0.2279], ["Si", 0.8764, 0.1264, 0.2279], ["Ge", 0.6236, 0.8736, 0.2279], ["Si", 0.8764, 0.6264, 0.2279], ["Si", 0.9986, 0.2486, 0.1816], ["Ge", 0.2514, 0.0014, 0.1816], ["Si", 0.9986, 0.7486, 0.1816], ["Ge", 0.2514, 0.5014, 0.1816], ["Si", 0.4986, 0.2486, 0.1816], ["Ge", 0.7514, 0.0014, 0.1816], ["Si", 0.4986, 0.7486, 0.1816], ["Ge", 0.7514, 0.5014, 0.1816], ["Si", 0.1236, 0.1264, 0.1362], ["Si", 0.3764, 0.3736, 0.1362], ["Si", 0.1236, 0.6264, 0.1362], ["Si", 0.3764, 0.8736, 0.1362], ["Si", 0.6236, 0.1264, 0.1362], ["Si", 0.8764, 0.3736, 0.1362], ["Si", 0.6236, 0.6264, 0.1362], ["Si", 0.8764, 0.8736, 0.1362], ["Si", 0.0017, 0.996, 0.0921], ["Si", 0.2562, 0.2404, 0.0892], ["Si", 0.0019, 0.4956, 0.0901], ["Si", 0.2555, 0.7467, 0.0909], ["Si", 0.5017, 0.9974, 0.0927], ["Si", 0.7493, 0.249, 0.0926], ["Si", 0.4976, 0.499, 0.092], ["Si", 0.7602, 0.7441, 0.0924], ["Ge", 0.118, 0.3547, 0.044], ["Si", 0.3851, 0.1133, 0.0438], ["Ge", 0.1276, 0.8714, 0.0463], ["Si", 0.3806, 0.621, 0.0447], ["Ge", 0.6175, 0.3695, 0.0474], ["Si", 0.8661, 0.1123, 0.0502], ["Ge", 0.6279, 0.8663, 0.0512], ["Si", 0.8828, 0.626, 0.0444], ["Si", 0.9548, 0.2506, 0.0043], ["Ge", 0.2516, 0.994, 0.9948], ["Si", 0.0343, 0.7235, 0.001], ["Ge", 0.2378, 0.4985, 0.9998], ["Si", 0.5231, 0.2241, 1.0], ["Ge", 0.7282, 0.0048, 0.0], ["Si", 0.5246, 0.7354, 0.0045], ["Ge", 0.7346, 0.5105, 0.002], ["O", 0.511, 0.0692, 0.7954], ["O", 0.308, 0.5523, 0.7704], ["O", 0.6224, 0.8443, 0.6609], ["Hf", 0.1872, 0.1984, 0.6428], ["O", 0.0155, 0.14, 0.614], ["Hf", 0.7008, 0.6782, 0.7768], ["O", 0.484, 0.4259, 0.666], ["O", 0.4585, 0.2114, 0.8645], ["O", 0.0338, 0.5754, 0.7304], ["O", 0.4151, 0.3531, 0.7581], ["Hf", 0.2809, 0.6545, 0.8235], ["O", 0.5014, 0.0856, 0.6129], ["O", 0.2147, 0.7183, 0.8877], ["O", 0.0541, 0.5506, 0.5759], ["O", 0.0218, 0.3537, 0.9048], ["O", 0.5004, 0.5652, 0.4933], ["O", 0.3658, 0.8738, 0.6444], ["Hf", 0.1137, 0.1875, 0.9187], ["O", 0.7275, 0.0224, 0.7141], ["Hf", 0.9844, 0.742, 0.6993], ["Hf", 0.6721, 0.7231, 0.5609], ["O", 0.8398, 0.2605, 0.6939], ["Hf", 0.1736, 0.9801, 0.7385], ["Hf", 0.4937, 0.2586, 0.6412], ["O", 0.4991, 0.7935, 0.5667], ["O", 0.259, 0.4444, 0.9429], ["O", 0.1422, 0.0585, 0.877], ["O", 0.8601, 0.7191, 0.6533], ["Al", 0.2782, 0.314, 0.5483], ["Hf", 0.3018, 0.0882, 0.8459], ["O", 0.7113, 0.3332, 0.5094], ["O", 0.9264, 0.9187, 0.6954], ["O", 0.3339, 0.2864, 0.6035], ["O", 0.2395, 0.0497, 0.5903], ["O", 0.8791, 0.6093, 0.8071], ["Hf", 0.611, 0.6093, 0.9066], ["O", 0.1265, 0.6135, 0.9858], ["O", 0.6293, 0.1298, 0.9848], ["O", 0.6532, 0.5941, 0.8341], ["O", 0.4493, 0.0015, 0.5169], ["O", 0.2204, 0.9499, 0.8066], ["Hf", 0.8366, 0.3372, 0.9216], ["O", 0.4082, 0.9579, 0.8706], ["O", 0.7893, 0.6905, 0.8993], ["O", 0.1936, 0.1357, 0.9724], ["O", 0.2611, 0.9029, 0.947], ["O", 0.1294, 0.3316, 0.5698], ["Hf", 0.4063, 0.6318, 0.5447], ["Hf", 0.4421, 0.5135, 0.7193], ["O", 0.7419, 0.8436, 0.816], ["O", 0.0442, 0.8512, 0.5848], ["Hf", 0.2583, 0.3753, 0.7943], ["O", 0.8093, 0.59, 0.5705], ["O", 0.3005, 0.6501, 0.6027], ["Hf", 0.6338, 0.1648, 0.8414], ["O", 0.1139, 0.3685, 0.6556], ["O", 0.9649, 0.4417, 0.4971], ["O", 0.1594, 0.8199, 0.7085], ["Hf", 0.2017, 0.491, 0.6088], ["O", 0.5757, 0.822, 0.7603], ["O", 0.3446, 0.2051, 0.6815], ["Hf", 0.4151, 0.1681, 0.742], ["Al", 0.0778, 0.8825, 0.8226], ["O", 0.872, 0.8793, 0.4723], ["Hf", 0.9492, 0.6985, 0.596], ["O", 0.009, 0.6028, 0.8931], ["O", 0.471, 0.8319, 0.9702], ["O", 0.7324, 0.2235, 0.8921], ["O", 0.6668, 0.3087, 0.6131], ["O", 0.3622, 0.9877, 0.7291], ["O", 0.2382, 0.2788, 0.8769], ["Hf", 0.3869, 0.8072, 0.9117], ["O", 0.1124, 0.491, 0.8224], ["O", 0.3115, 0.471, 0.5524], ["O", 0.4199, 0.7556, 0.83], ["Hf", 0.7256, 0.1979, 0.7376], ["Hf", 0.545, 0.8935, 0.8249], ["Al", 0.8683, 0.5914, 0.8642], ["Hf", 0.7084, 0.4289, 0.5645], ["O", 0.6556, 0.0017, 0.8661], ["O", 0.8618, 0.3616, 0.9917], ["O", 0.3751, 0.3826, 0.4642], ["O", 0.6162, 0.1345, 0.4774], ["O", 0.0851, 0.6669, 0.6468], ["O", 0.3168, 0.4876, 0.8559], ["O", 0.4619, 0.2955, 0.959], ["Hf", 0.0714, 0.0177, 0.5686], ["O", 0.0003, 0.7921, 0.956], ["O", 0.9522, 0.1867, 0.9539], ["O", 0.8792, 0.3558, 0.5817], ["O", 0.709, 0.7255, 0.4991], ["O", 0.9795, 0.8549, 0.8685], ["O", 0.4096, 0.7025, 0.7035], ["Hf", 0.2653, 0.7266, 0.661], ["O", 0.113, 0.7277, 0.8032], ["O", 0.1187, 0.6158, 0.4718], ["O", 0.2585, 0.5355, 0.6794], ["O", 0.8387, 0.7524, 0.7425], ["Al", 0.1294, 0.4611, 0.7043], ["O", 0.7969, 0.8316, 0.587], ["Hf", 0.4093, 0.3597, 0.9007], ["O", 0.5682, 0.2075, 0.706], ["Al", 0.0015, 0.4132, 0.5509], ["O", 0.6232, 0.6423, 0.981], ["O", 0.7742, 0.9418, 0.9492], ["O", 0.8156, 0.4404, 0.8652], ["Al", 0.061, 0.7558, 0.905], ["O", 0.4384, 0.6281, 0.9191], ["O", 0.7783, 0.0687, 0.6208], ["Hf", 0.4136, 0.9642, 0.5822], ["Hf", 0.7839, 0.9108, 0.6504], ["O", 0.7741, 0.0985, 0.7924], ["O", 0.0059, 0.9543, 0.7772], ["O", 0.2604, 0.2192, 0.504], ["Hf", 0.8465, 0.2262, 0.6295], ["O", 0.2756, 0.1828, 0.7886], ["O", 0.6705, 0.3123, 0.7976], ["O", 0.7275, 0.4786, 0.9435], ["O", 0.6037, 0.5604, 0.7432], ["Al", 0.6738, 0.434, 0.8353], ["Hf", 0.4876, 0.8641, 0.7009], ["Hf", 0.1445, 0.4798, 0.8901], ["O", 0.1363, 0.1039, 0.6956], ["O", 0.5655, 0.4317, 0.8798], ["Al", 0.0276, 0.593, 0.7882], ["O", 0.5774, 0.5612, 0.5738], ["Hf", 0.771, 0.8706, 0.8899], ["Hf", 0.828, 0.9379, 0.7603], ["O", 0.1455, 0.3615, 0.7472], ["O", 0.2985, 0.7354, 0.5061], ["O", 0.5892, 0.7958, 0.8885], ["O", 0.0239, 0.0381, 0.5068]]}, "structure_after_r2scan": {"lattice_angstrom": [[10.99, 0.0, 0.0], [0.0, 10.99, 0.0], [0.0, 0.0, 30.267]], "sites_fractional": [["Si", 0.9741, 0.9924, 0.4562], ["Si", 0.2832, 0.2738, 0.4508], ["Si", 0.0196, 0.5217, 0.4525], ["Si", 0.2315, 0.72, 0.4555], ["Si", 0.5109, 0.0366, 0.4643], ["Si", 0.7084, 0.2527, 0.4613], ["Si", 0.4688, 0.4978, 0.4448], ["Si", 0.774, 0.7831, 0.4526], ["Ge", 0.1217, 0.3711, 0.4104], ["Si", 0.3828, 0.1273, 0.4096], ["Ge", 0.124, 0.8791, 0.415], ["Si", 0.3636, 0.6342, 0.4026], ["Ge", 0.6193, 0.3823, 0.4081], ["Si", 0.866, 0.1417, 0.416], ["Ge", 0.614, 0.8843, 0.4154], ["Si", 0.8782, 0.6338, 0.41], ["Si", 0.9949, 0.2478, 0.3649], ["Ge", 0.2521, 0.0005, 0.3651], ["Si", 0.0038, 0.7538, 0.364], ["Ge", 0.2453, 0.4966, 0.3608], ["Si", 0.5012, 0.2504, 0.3621], ["Ge", 0.7482, 0.0067, 0.3663], ["Si", 0.5012, 0.7559, 0.3637], ["Ge", 0.7546, 0.505, 0.3636], ["Si", 0.1236, 0.1264, 0.3177], ["Si", 0.3764, 0.3736, 0.3177], ["Si", 0.1236, 0.6264, 0.3177], ["Si", 0.3764, 0.8736, 0.3177], ["Si", 0.6236, 0.1264, 0.3177], ["Si", 0.8764, 0.3736, 0.3177], ["Si", 0.6236, 0.6264, 0.3177], ["Si", 0.8764, 0.8736, 0.3177], ["Si", 0.9986, 0.0014, 0.2733], ["Si", 0.2514, 0.2486, 0.2733], ["Si", 0.9986, 0.5014, 0.2733], ["Si", 0.2514, 0.7486, 0.2733], ["Si", 0.4986, 0.0014, 0.2733], ["Si", 0.7514, 0.2486, 0.2733], ["Si", 0.4986, 0.5014, 0.2733], ["Si", 0.7514, 0.7486, 0.2733], ["Ge", 0.1236, 0.3736, 0.2279], ["Si", 0.3764, 0.1264, 0.2279], ["Ge", 0.1236, 0.8736, 0.2279], ["Si", 0.3764, 0.6264, 0.2279], ["Ge", 0.6236, 0.3736, 0.2279], ["Si", 0.8764, 0.1264, 0.2279], ["Ge", 0.6236, 0.8736, 0.2279], ["Si", 0.8764, 0.6264, 0.2279], ["Si", 0.9986, 0.2486, 0.1816], ["Ge", 0.2514, 0.0014, 0.1816], ["Si", 0.9986, 0.7486, 0.1816], ["Ge", 0.2514, 0.5014, 0.1816], ["Si", 0.4986, 0.2486, 0.1816], ["Ge", 0.7514, 0.0014, 0.1816], ["Si", 0.4986, 0.7486, 0.1816], ["Ge", 0.7514, 0.5014, 0.1816], ["Si", 0.1236, 0.1264, 0.1362], ["Si", 0.3764, 0.3736, 0.1362], ["Si", 0.1236, 0.6264, 0.1362], ["Si", 0.3764, 0.8736, 0.1362], ["Si", 0.6236, 0.1264, 0.1362], ["Si", 0.8764, 0.3736, 0.1362], ["Si", 0.6236, 0.6264, 0.1362], ["Si", 0.8764, 0.8736, 0.1362], ["Si", 0.0017, 0.9962, 0.0913], ["Si", 0.2547, 0.2408, 0.0884], ["Si", 0.0015, 0.4958, 0.0894], ["Si", 0.2548, 0.7472, 0.0908], ["Si", 0.5009, 0.998, 0.092], ["Si", 0.7496, 0.2496, 0.0921], ["Si", 0.4976, 0.4992, 0.0912], ["Si", 0.759, 0.746, 0.092], ["Ge", 0.1197, 0.357, 0.0417], ["Si", 0.3835, 0.1139, 0.0422], ["Ge", 0.1265, 0.8689, 0.0451], ["Si", 0.3803, 0.6238, 0.0437], ["Ge", 0.6188, 0.3706, 0.0457], ["Si", 0.8688, 0.116, 0.0484], ["Ge", 0.6287, 0.8688, 0.0495], ["Si", 0.8816, 0.6273, 0.0436], ["Si", 0.9552, 0.2562, 0.0022], ["Ge", 0.2496, 0.9904, 0.9937], ["Si", 0.0312, 0.7228, 0.9992], ["Ge", 0.2367, 0.5047, 0.9986], ["Si", 0.5244, 0.2237, 0.9993], ["Ge", 0.7295, 0.0103, 0.9993], ["Si", 0.5236, 0.7377, 0.0028], ["Ge", 0.7398, 0.5091, 0.0005], ["O", 0.5161, 0.0766, 0.7933], ["O", 0.3239, 0.5695, 0.7689], ["O", 0.627, 0.8676, 0.6614], ["Hf", 0.1916, 0.2067, 0.642], ["O", 0.0218, 0.1514, 0.6115], ["Hf", 0.7064, 0.6908, 0.7738], ["O", 0.4873, 0.4391, 0.6611], ["O", 0.4713, 0.2262, 0.8595], ["O", 0.0417, 0.5922, 0.729], ["O", 0.4204, 0.3676, 0.7511], ["Hf", 0.2792, 0.6646, 0.8228], ["O", 0.5051, 0.1028, 0.6061], ["O", 0.2111, 0.713, 0.8875], ["O", 0.064, 0.56, 0.5771], ["O", 0.0358, 0.3547, 0.8989], ["O", 0.5041, 0.5707, 0.4892], ["O", 0.3723, 0.8854, 0.6409], ["Hf", 0.1095, 0.1769, 0.9152], ["O", 0.7423, 0.0352, 0.7141], ["Hf", 0.9934, 0.758, 0.6981], ["Hf", 0.6799, 0.7319, 0.5603], ["O", 0.844, 0.2748, 0.6918], ["Hf", 0.1785, 0.9876, 0.7378], ["Hf", 0.4996, 0.2683, 0.6396], ["O", 0.506, 0.8014, 0.564], ["O", 0.2639, 0.4525, 0.9414], ["O", 0.1313, 0.0552, 0.8673], ["O", 0.868, 0.7357, 0.6522], ["Al", 0.2841, 0.3198, 0.5455], ["Hf", 0.3163, 0.1036, 0.845], ["O", 0.7167, 0.3364, 0.5067], ["O", 0.942, 0.9349, 0.6949], ["O", 0.3356, 0.3006, 0.6024], ["O", 0.2458, 0.059, 0.5862], ["O", 0.8849, 0.6279, 0.8038], ["Hf", 0.6134, 0.6169, 0.9062], ["O", 0.1223, 0.6139, 0.9802], ["O", 0.6283, 0.13, 0.9814], ["O", 0.6592, 0.6022, 0.83], ["O", 0.4515, 0.005, 0.5124], ["O", 0.238, 0.9681, 0.8031], ["Hf", 0.8479, 0.3491, 0.9182], ["O", 0.4146, 0.9719, 0.8713], ["O", 0.7892, 0.6993, 0.8963], ["O", 0.1754, 0.1223, 0.9702], ["O", 0.2576, 0.9037, 0.9438], ["O", 0.1359, 0.3424, 0.5658], ["Hf", 0.4147, 0.6396, 0.5409], ["Hf", 0.4527, 0.5278, 0.7151], ["O", 0.7436, 0.8565, 0.8127], ["O", 0.0469, 0.8644, 0.5786], ["Hf", 0.2686, 0.3948, 0.7892], ["O", 0.8183, 0.5995, 0.5696], ["O", 0.3056, 0.6574, 0.5989], ["Hf", 0.6443, 0.1736, 0.8396], ["O", 0.1198, 0.3773, 0.6535], ["O", 0.967, 0.4568, 0.4966], ["O", 0.1719, 0.8299, 0.7071], ["Hf", 0.2178, 0.4935, 0.6063], ["O", 0.5692, 0.8255, 0.76], ["O", 0.353, 0.2132, 0.6791], ["Hf", 0.4222, 0.1792, 0.7405], ["Al", 0.0914, 0.9249, 0.8284], ["O", 0.8748, 0.8853, 0.4686], ["Hf", 0.9573, 0.7117, 0.5946], ["O", 0.0042, 0.6092, 0.8906], ["O", 0.4724, 0.834, 0.9675], ["O", 0.7434, 0.2359, 0.8887], ["O", 0.6735, 0.3185, 0.6104], ["O", 0.3679, 0.0018, 0.7257], ["O", 0.2605, 0.2481, 0.8871], ["Hf", 0.3885, 0.8137, 0.9096], ["O", 0.1223, 0.5151, 0.82], ["O", 0.3231, 0.4765, 0.5487], ["O", 0.4139, 0.7709, 0.8318], ["Hf", 0.7333, 0.2109, 0.7362], ["Hf", 0.5466, 0.9016, 0.8245], ["Al", 0.8661, 0.6022, 0.8603], ["Hf", 0.7174, 0.4366, 0.5614], ["O", 0.6612, 0.0105, 0.8641], ["O", 0.8676, 0.3719, 0.9886], ["O", 0.3757, 0.3884, 0.4598], ["O", 0.6197, 0.1372, 0.4736], ["O", 0.0899, 0.6939, 0.6444], ["O", 0.3127, 0.4767, 0.8544], ["O", 0.4664, 0.2969, 0.9577], ["Hf", 0.0769, 0.0314, 0.565], ["O", 0.9963, 0.7951, 0.9548], ["O", 0.9492, 0.1975, 0.9507], ["O", 0.8863, 0.3646, 0.5795], ["O", 0.7156, 0.7333, 0.4984], ["O", 0.9806, 0.8635, 0.8675], ["O", 0.4175, 0.7107, 0.6978], ["Hf", 0.2714, 0.7387, 0.6568], ["O", 0.1234, 0.7505, 0.8019], ["O", 0.1238, 0.6209, 0.4676], ["O", 0.2602, 0.5473, 0.676], ["O", 0.8401, 0.7713, 0.7392], ["Al", 0.1318, 0.4746, 0.7017], ["O", 0.8006, 0.8434, 0.5868], ["Hf", 0.4143, 0.3634, 0.9007], ["O", 0.576, 0.2144, 0.7035], ["Al", 0.0083, 0.4277, 0.5501], ["O", 0.6202, 0.6442, 0.9779], ["O", 0.7761, 0.9482, 0.9479], ["O", 0.8213, 0.4494, 0.8608], ["Al", 0.0574, 0.7606, 0.9039], ["O", 0.4384, 0.6341, 0.9141], ["O", 0.7855, 0.0796, 0.62], ["Hf", 0.4194, 0.9743, 0.5784], ["Hf", 0.7923, 0.9235, 0.651], ["O", 0.7837, 0.1135, 0.7917], ["O", 0.0165, 0.9747, 0.7789], ["O", 0.2664, 0.2241, 0.5014], ["Hf", 0.8511, 0.2382, 0.6276], ["O", 0.2895, 0.2053, 0.7889], ["O", 0.6724, 0.323, 0.7947], ["O", 0.7354, 0.4867, 0.9408], ["O", 0.6155, 0.5742, 0.7368], ["Al", 0.6762, 0.4426, 0.8336], ["Hf", 0.489, 0.8744, 0.7002], ["Hf", 0.1474, 0.4962, 0.8907], ["O", 0.1446, 0.1147, 0.695], ["O", 0.5694, 0.4422, 0.8781], ["Al", 0.0351, 0.6171, 0.7871], ["O", 0.5857, 0.568, 0.5694], ["Hf", 0.774, 0.8797, 0.889], ["Hf", 0.8405, 0.9528, 0.7617], ["O", 0.1493, 0.3762, 0.7446], ["O", 0.3045, 0.7401, 0.5019], ["O", 0.5921, 0.8041, 0.886], ["O", 0.0283, 0.0461, 0.5029]]}, "definitions": "The barrier for holes is the channel's valence edge less the insulator's, and that for electrons is the insulator's conduction edge less the channel's. By our own rule, the glass's valence edge passes over one filled level for every 20 anions, which in oxides usually puts it 0.2 to 0.7 eV under the highest, and with nitrogen can put it further. Its conduction edge passes over up to as many empty levels that are spread over fewer than ten atoms.", "run_times": ["r²SCAN and HSE06 on the channel's crystal in our DFT code (8 atoms): 120 s on 16 vCPUs (Intel Xeon).", "melt, quench and vibrations of the glass with PET-MAD, 6 runs (116 atoms): 1,861 to 2,797 s each on 4 vCPUs (AMD EPYC).", "r²SCAN relaxation of the glass in our DFT code, 6 runs (116 atoms): 190 to 754 s each on 16 vCPUs (AMD EPYC, Intel Xeon).", "levels of the glass in our DFT code, once with HSE06 and twice with dielectric-dependent PBE0, 6 runs (116 atoms): 586 to 992 s each on 16 vCPUs (AMD EPYC, Intel Xeon).", "melt and quench of the insulator on the channel with PET-MAD, 10 runs (220 atoms): 552 to 1,518 s each on 16 vCPUs (AMD EPYC, Intel Xeon).", "r²SCAN relaxation of the stack in our DFT code, 10 runs (220 atoms): 154 to 469 s each on 16 vCPUs (AMD EPYC, Intel Xeon)."]}